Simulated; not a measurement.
{"subject": "Segregation of P in place of Si to the Σ5 (310)[001] symmetric tilt boundary of CoSi2 (fluorite)", "series": ["Guests in place of Si at the Σ5 (310)[001] symmetric tilt boundary of CoSi2 (fluorite), in which the guest changes", "P in place of Si at the grain boundaries of CoSi2 (fluorite), in which the boundary changes"], "method": "Plane-wave PAW r²SCAN, at a cutoff of 510 eV, with no spin–orbit coupling, zero-point energy or entropy. The periodic cell has 174 sites and one guest for every 0.89 nm² of the boundary, 8.4 Å from its images. Its size is fixed, and its second boundary, whose atoms are held, is 12.4 Å away. The learned potential PET-MAD proposed forms at the boundary from 142 starts. r²SCAN relaxed 7 of those forms, mostly the likeliest to be lowest. The perfect crystal, in a cell of 96 sites, was searched likewise. Throughout, the perfect crystal included, the guest replaces one Si atom. It may prefer another sort of site, which isn't compared here. A guest beside a vacancy wasn't tried, and a large one may lie lower there. Relaxations ran to 0.015 eV/Å, looser than the program's default, on 4 k-points with a Gaussian smearing of 0.25 eV. Each energy is a single point on 26 k-points, at a smearing of 0.15 eV, with a search for lower electronic states, extrapolated to no smearing. In those the program solves a few k-points and interpolates to the rest, which isn't its default, and the search's trials take a coarser mesh. The other cells' meshes are about as dense. The other methods are such single points on r²SCAN's lowest structures, scaled to their own volume of CoSi2: PBEsol (390 eV, lengths × 0.9993) and RPBE (390 eV, lengths × 1.0144). Neighbours are an element's atoms up to 1.25 times as far as its nearest. A segregation energy is a form's energy less that of the guest's lowest form in the perfect crystal, so a negative one means that the boundary binds it. Whether the guest would dissolve or precipitate isn't tested.", "known_errors": "In our tests on 6 cases in conducting compounds, twice the area moved the lowest segregation energy by 0.03 eV on average (3% of the mean size, and at most 0.05 eV), and the change in the work of separation by 0.02 eV on average (2% of the mean size, and at most 0.03 eV). Harder searches on other potentials found a form over 0.05 eV lower, in the bulk or at the boundary, in 1 of 20 random cases, and on the faces in 1 of 20. The wider cells were of NiAl, RuAl and TiN, the searches were in those, ZrN and TaN, and neither had a silicide or an antisite. ", "lab_check": "Too few measurements could be compared to pass or fail our segregation energies in conducting compounds. Against the only one, a loosely measured free energy in NiAl, r²SCAN bound the guest too strongly, by 438% of the measured size.", "clean_boundary": {"method": "r²SCAN", "crystal": "fluorite", "sigma": 5, "disorientation_deg": 36.87, "energy_J_m2": 1.29, "excess_volume_A": 0.22, "work_of_separation_J_m2": 3.41, "roomiest_hole_radius_A": 2.49, "roomiest_hole_radius_in_the_bulk_A": 2.3, "repeat_in_coincidence_cells": 2, "found_by": "A search of 6,984 trials on interatomic potentials, ranked by the learned PET-MAD, varied the grains' slide, the boundary's number of atoms and its repeat, at the crystal's composition. r²SCAN relaxed the lowest candidates, and this is the lowest of those that ended soundly, or the simplest that ties with it. Another form lies within 3% of its energy."}, "in_the_perfect_crystal": [{"form": "in place of Si", "r²SCAN": {"site_without_the_guest": {"neighbours": "4 Co at a mean 2.30 Å and 6 Si at a mean 2.66 Å", "Voronoi_volume_A3": 13.5}, "guest_to_neighbours_A": {"Co": [2.23, 2.23, 2.24, 2.24], "Si": [2.69, 2.69, 2.69, 2.7, 2.7, 2.7]}, "guest_Voronoi_volume_A3": 13.3, "largest_move_of_the_host_A": 0.07, "guest_Bader_charge_e": -0.36}}], "at_the_boundary": [{"form": "in place of Si, 1.0 Å from the plane (the roomiest site)", "such_places_per_nm2": 1.12, "r²SCAN": {"site_without_the_guest": {"neighbours": "1 Co at a mean 2.18 Å and 6 Si at a mean 2.53 Å", "Voronoi_volume_A3": 15.0}, "guest_to_neighbours_A": {"Co": [2.16], "Si": [2.34, 2.37, 2.43, 2.48, 2.77, 2.82]}, "guest_Voronoi_volume_A3": 14.9, "largest_move_of_the_host_A": 0.13, "guest_Bader_charge_e": -1.25, "segregation_energy_eV": -0.59}}, {"form": "in place of Si, on the plane", "such_places_per_nm2": 1.12, "r²SCAN": {"site_without_the_guest": {"neighbours": "3 Co at a mean 2.26 Å and 5 Si at a mean 2.59 Å", "Voronoi_volume_A3": 13.5}, "guest_to_neighbours_A": {"Co": [2.18, 2.2, 2.2], "Si": [2.39, 2.43, 2.45, 2.76]}, "guest_Voronoi_volume_A3": 13.3, "largest_move_of_the_host_A": 0.09, "guest_Bader_charge_e": -0.79, "segregation_energy_eV": -0.46}}, {"form": "in place of Si, on the plane", "such_places_per_nm2": 1.12, "r²SCAN": {"site_without_the_guest": {"neighbours": "4 Co at a mean 2.29 Å and 3 Si at a mean 2.51 Å", "Voronoi_volume_A3": 13.7}, "guest_to_neighbours_A": {"Co": [2.17, 2.18, 2.27, 2.31], "Si": [2.38, 2.4, 2.82]}, "guest_Voronoi_volume_A3": 13.5, "largest_move_of_the_host_A": 0.06, "guest_Bader_charge_e": -0.73, "segregation_energy_eV": -0.26}}, {"form": "in place of Si, on the plane", "such_places_per_nm2": 1.12, "r²SCAN": {"site_without_the_guest": {"neighbours": "5 Co at a mean 2.33 Å and 6 Si at a mean 2.91 Å", "Voronoi_volume_A3": 13.3}, "guest_to_neighbours_A": {"Co": [2.2, 2.26, 2.27, 2.27, 2.28], "Si": [2.7, 2.83, 2.9, 2.97, 3.14, 3.22]}, "guest_Voronoi_volume_A3": 12.9, "largest_move_of_the_host_A": 0.11, "guest_Bader_charge_e": -0.42, "segregation_energy_eV": -0.25}}, {"form": "in place of Si, on the plane", "such_places_per_nm2": 1.12, "r²SCAN": {"site_without_the_guest": {"neighbours": "4 Co at a mean 2.36 Å and 6 Si at a mean 2.74 Å", "Voronoi_volume_A3": 13.3}, "guest_to_neighbours_A": {"Co": [2.27, 2.29, 2.33, 2.35], "Si": [2.37, 2.59, 2.78, 2.82]}, "guest_Voronoi_volume_A3": 13.0, "largest_move_of_the_host_A": 0.1, "guest_Bader_charge_e": -0.69, "segregation_energy_eV": -0.2}}, {"form": "in place of Si, 3.0 Å from the plane", "such_places_per_nm2": 1.12, "r²SCAN": {"site_without_the_guest": {"neighbours": "4 Co at a mean 2.26 Å and 5 Si at a mean 2.61 Å", "Voronoi_volume_A3": 13.0}, "guest_to_neighbours_A": {"Co": [2.16, 2.18, 2.21, 2.23], "Si": [2.55, 2.62, 2.62, 2.68, 2.74]}, "guest_Voronoi_volume_A3": 12.7, "largest_move_of_the_host_A": 0.07, "guest_Bader_charge_e": -0.39, "segregation_energy_eV": -0.18}}, {"form": "in place of Si, 1.3 Å from the plane (the tightest site)", "such_places_per_nm2": 1.12, "r²SCAN": {"site_without_the_guest": {"neighbours": "4 Co at a mean 2.26 Å and 5 Si at a mean 2.59 Å", "Voronoi_volume_A3": 12.8}, "guest_to_neighbours_A": {"Co": [2.15, 2.17, 2.2, 2.22], "Si": [2.48, 2.49, 2.59, 2.68, 2.94]}, "guest_Voronoi_volume_A3": 12.3, "largest_move_of_the_host_A": 0.14, "guest_Bader_charge_e": -0.53, "segregation_energy_eV": -0.12}}], "lowest_form": {"segregation_energy_eV": {"r²SCAN": -0.59, "PBEsol": -0.55, "RPBE": -0.56}, "agreement": "The methods agree on the sign. In r²SCAN, PBEsol and RPBE the boundary binds the guest. They span 0.04 eV, or 7% of the largest."}, "cohesion": {"method": "The cell is parted at a weak cut, though not the weakest, by 13 Å of vacuum, with a dipole correction, and relaxed. The change in the work of separation is the guest's energy on the faces less that in its lowest form at the boundary (Rice and Wang's measure), so a positive one strengthens it and a negative one embrittles it. This is ideal brittle parting, with no plasticity, and it matters only as far as the guest gathers there. r²SCAN relaxed 3 of the potential's forms on the faces.", "lab_check": "Too few measurements could be compared to pass or fail our changes to cohesion in conducting compounds. r²SCAN had the right sign for 0 of 2 guests that mechanical tests find to strengthen NiAl's boundaries, or for 2 of 2 with the guest left where the cut finds it. No other compound was checked.", "doubts": ["Some of these results are doubtful; see the notes after them."], "with_the_guest_in_its_lowest_form_on_or_just_under_either_face": {"form": "in place of Si, in the outermost plane of a face that ends in Co and Si", "r²SCAN": {"site_without_the_guest": {"neighbours": "4 Si at a mean 2.47 Å"}, "guest_to_neighbours_A": {"Si": [2.34, 2.34, 2.46, 2.52]}, "largest_move_of_the_host_A": 0.05, "guest_Bader_charge_e": -1.18, "change_in_work_function_eV": -0.05, "segregation_energy_eV": -1.14}, "change_in_work_of_separation_eV_per_guest": {"r²SCAN": -0.55, "PBEsol": -0.5, "RPBE": -0.55}, "at_this_coverage": {"r²SCAN": {"J_m2": -0.1, "percent_of_the_clean_work": -2.9}}, "agreement": "The methods agree on the sign. In r²SCAN, PBEsol and RPBE it lowers the work of this parting, which may not be the easiest. They span 0.05 eV, or 9% of the largest."}, "with_the_guest_left_where_that_cut_finds_it": "the same form", "notes_on_the_results": {"doubts": ["In r²SCAN and RPBE, on the faces, the cell without the guest is magnetic, which may be an artefact.", "So its faces are metastable, and the value of a guest that disturbs them is unsure by up to about 0.6 eV."]}}, "structure": {"about": "The lowest form at the boundary, relaxed in r²SCAN, in Å, from the guest outwards. The boundary is normal to z.", "cell": [[10.631, 0.0, 0.0], [0.0, 8.405, 0.0], [0.0, 0.0, 24.816]], "atoms": "P 0.00 0.00 0.00; Co -0.02 0.65 -2.06; Si -1.39 -1.65 0.89; Si 1.46 -1.63 0.90; Si -1.32 1.01 1.77; Si 1.43 1.01 1.75; Si 1.82 1.74 -1.16; Si -1.77 1.88 -1.13; Si -1.32 -1.13 -2.87; Si 1.34 -1.13 -2.86; Co 0.06 3.26 -1.49; Si 3.43 -0.15 -1.07; Co -2.69 -2.19 -1.02; Co 2.66 -2.25 -0.98; Co 0.07 -3.23 1.73; Co -2.61 -0.70 2.57; Si -3.60 -0.07 -1.05; Co 2.68 -0.72 2.61; Co -2.57 2.67 0.90; Co 0.08 1.81 3.37; Co 2.82 2.59 0.78; Si -1.26 -4.06 0.09; Si 1.33 1.27 -3.90; Si -1.26 1.25 -3.94; Si 1.37 -4.10 0.09; Si -4.00 -1.45 0.91; Si -1.27 -2.38 3.43; Si 4.05 -1.44 0.93; Si 1.37 -2.40 3.45; Si -1.28 0.14 4.26; Si -3.94 1.04 1.82; Si -1.36 -3.58 -2.36; Si 1.38 0.13 4.29; Si 1.42 -3.60 -2.36; Si -1.29 3.51 2.60; Si 1.43 3.49 2.56; Si 4.01 1.00 1.95; Co -4.01 2.22 -1.23; Co 0.05 -2.76 -3.91; Co -2.44 2.98 -3.11; Co 2.61 2.95 -3.03; Si 4.29 2.36 -1.25; Si -3.99 -1.31 -3.08; Co 5.22 0.48 0.16; Si 4.02 -1.32 -3.11; Co 0.05 -1.54 5.11; Co -2.62 -0.43 -4.68; Co 2.63 -0.46 -4.69; Si 3.95 -3.91 0.12; Si -3.92 1.34 -3.81; Si -3.89 -4.10 0.10; Co 5.22 0.43 -2.33; Si 3.94 1.29 -3.97; Si -3.95 -2.38 3.44; Si -3.93 0.15 4.28; Si 4.06 -2.38 3.45; Si -1.28 2.65 5.07; Si -3.93 3.53 2.61; Si 1.39 2.65 5.09; Si 3.95 -3.75 -2.29; Si 4.04 0.13 4.31; Si 4.06 3.52 2.60; Si -3.91 -3.93 -2.28; Co 0.06 2.12 -5.61; Si -1.31 -2.07 -5.62; Si 1.37 -2.10 -5.65; Si 1.35 3.83 -4.78; Si -1.24 3.85 -4.80; Co -5.27 -3.18 1.67; Co -2.61 -4.04 4.28; Co 2.73 -4.06 4.26; Si -1.30 0.43 -6.42; Co -2.60 0.98 5.97; Co -5.26 1.86 3.51; Si 1.37 0.42 -6.43; Co 2.71 0.97 5.97; Si -1.28 -3.22 5.96; Si -1.28 -0.70 6.77; Si 1.40 -3.23 5.96; Si 1.40 -0.73 6.79; Si -3.92 2.69 5.16; Si 4.03 2.67 5.17; Si -3.96 -2.11 -5.56; Co -5.28 -3.02 -3.84; Si 4.03 -2.11 -5.59; Si -3.89 3.76 -4.77; Si 3.99 3.76 -4.76; Co 0.04 -1.25 -7.29; Co -5.26 -1.54 5.15; Si -3.94 0.42 -6.40; Si 4.01 0.41 -6.39; Co 0.04 3.47 6.76; Si -3.92 -3.21 6.01; Co -2.61 -3.77 -6.44; Si -3.94 -0.68 6.82; Si 4.04 -3.22 6.00; Si 1.33 1.76 7.61; Si -1.25 1.77 7.63; Co -5.27 2.10 -5.54; Co 2.70 -3.78 -6.44; Si -1.29 2.95 -7.30; Si 4.06 -0.69 6.84; Si 1.36 2.95 -7.31; Co -2.55 -2.34 7.70; Co 0.05 -0.03 8.50; Co 2.72 -2.37 7.71; Co -2.63 1.26 -8.13; Co 2.71 1.24 -8.11; Si -1.28 -2.93 -8.11; Si -3.94 2.93 -7.24; Si 1.36 -2.94 -8.14; Si -3.89 1.84 7.66; Si 4.02 2.92 -7.25; Si 3.97 1.84 7.65; Si -1.28 -0.40 -8.95; Co -5.28 -1.25 -7.26; Si 1.36 -0.41 -8.97; Co -5.27 3.49 6.87; Si 1.37 -4.06 8.39; Si -3.95 -2.93 -8.09; Si -1.25 -4.08 8.45; Si 4.03 -2.94 -8.12; Si -1.23 -1.70 9.53; Si 1.40 -1.68 9.52; Co 0.01 3.79 -9.01; Si -3.96 -0.42 -8.95; Si 4.05 -0.42 -8.97; Co 2.51 2.64 9.32; Co -5.27 0.23 8.58; Co -2.50 2.66 9.39; Si 1.39 2.11 -9.80; Si -3.85 -4.09 8.44; Si -1.35 2.13 -9.84; Si -1.33 0.79 10.05; Si 1.45 0.77 10.06; Si -3.92 -1.49 9.29; Si 4.08 -1.49 9.32; Co -2.58 -2.08 -9.79; Si 4.01 -4.14 8.60; Co 2.70 -2.09 -9.83; Co 0.02 0.45 -10.65; Si -3.97 2.08 -9.80; Si 4.03 2.07 -9.79; Co 0.13 -3.51 10.24; Si -3.85 0.95 10.12; Si 3.98 1.14 10.13; Co -5.28 3.75 -8.90; Co 0.03 2.34 10.91; Si 1.40 -3.81 -10.64; Si -1.32 -3.81 -10.68; Si -1.35 -1.16 -11.50; Si 1.47 -1.14 -11.51; Co -2.56 -0.55 11.42; Co 2.77 -0.62 11.39; Co -5.13 -3.24 10.08; Si -3.91 -3.80 -10.45; Si 4.03 -3.84 -10.58; Co -5.27 0.37 -10.74; Si -1.71 3.90 11.29; Si 1.85 3.75 11.33; Si -3.33 -2.66 11.33; Co 2.68 2.92 -11.49; Si -3.95 -1.37 -11.48; Si 3.70 -2.73 11.36; Si 4.09 -1.36 -11.49; Co -2.75 3.00 -11.63; Si -4.21 3.24 11.16; Co 4.09 3.39 11.18; Si 1.34 1.27 -12.31; Si -1.28 1.31 -12.32; Si 0.11 -2.84 12.32; Si -3.86 1.10 -12.29; Si 3.99 1.29 -12.31; Co -5.11 -3.30 -12.24"}, "run_times": ["relaxations with the learned potential PET-MAD, which propose the guest's sites, 3 runs (96 to 174 atoms): 45 to 730 s each on 16 vCPUs (AMD EPYC, Intel Xeon).", "r²SCAN relaxation, 11 runs (96 to 174 atoms): 68 to 1,118 s each on 8 vCPUs (AMD EPYC, Intel Xeon).", "r²SCAN single point, with a search for lower electronic states, in the DFT code, 2 runs (96 atoms): 477 to 519 s each on 8 vCPUs (AMD EPYC).", "PBEsol stresses of the perfect crystal, for its lattice, in the DFT code (3 atoms): 6 s on 16 vCPUs (AMD EPYC).", "PBEsol single point, with a search for lower electronic states, in the DFT code, 2 runs (96 atoms): 176 to 190 s each on 8 vCPUs (AMD EPYC).", "RPBE stresses of the perfect crystal, for its lattice, in the DFT code (3 atoms): 6 s on 16 vCPUs (AMD EPYC).", "RPBE single point, with a search for lower electronic states, in the DFT code, 2 runs (96 atoms): 163 to 179 s each on 8 vCPUs (AMD EPYC).", "r²SCAN single point, with a search for lower electronic states, in the DFT code, 2 runs (174 atoms): 43 to 143 s each on one H200.", "r²SCAN single point, with a search for lower electronic states, in the DFT code, 7 runs (174 atoms): 720 to 1,393 s each on 16 vCPUs (AMD EPYC, Intel Xeon).", "PBEsol single point, with a search for lower electronic states, in the DFT code (174 atoms): 335 s on 16 vCPUs (Intel Xeon).", "PBEsol single point, with a search for lower electronic states, in the DFT code, 3 runs (174 atoms): 22 to 47 s each on one H100.", "RPBE single point, with a search for lower electronic states, in the DFT code (174 atoms): 376 s on 16 vCPUs (AMD EPYC).", "RPBE single point, with a search for lower electronic states, in the DFT code, 3 runs (174 atoms): 25 to 54 s each on one H100.", "r²SCAN relaxation (174 atoms): 28 s on one H200.", "r²SCAN relaxation, 3 runs (174 atoms): 931 to 2,106 s each on 16 vCPUs (AMD EPYC, Intel Xeon).", "r²SCAN relaxation, 2 runs (174 atoms): 34 to 45 s each on one H100.", "r²SCAN single point, with a search for lower electronic states, in the DFT code (174 atoms): 146 s on one H100."]}